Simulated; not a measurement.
{"formula": "KEuSiS4", "space_group": "P2_1", "property": "relaxed structure and ground state", "method": {"name": "rev-vdW-DF2", "program": "VASP 6.6.1", "in_general": "The crystal is relaxed with density functional theory in VASP, a plane-wave PAW code, using rev-vdW-DF2, a nonlocal van der Waals functional, with spin. DFT starts from a learned potential's guess (PET-MAD or PET-OMat) where that lies near the starting structure, and from the starting structure too where the guess goes far. A few collinear magnetic orders are tried wherever a moment survives, and the relaxation keeps the starting symmetry unless such an order lowers it. All this is at 0 K, for perfectly ordered crystals, without zero-point energy, spin–orbit coupling or a Hubbard U. VASP gives the energies, forces and stresses, and our own optimiser moves the atoms and the cell, with the stress corrected for the finite cutoff.", "caveats": ["The ground state's runs didn't search the filling of the open d or f shell, so a state of lower energy, perhaps with a gap, may have been missed."]}, "caution": "Some of these results are doubtful; see the notes after them.", "structure": {"cell": {"a": 6.522, "b": 6.522, "c": 8.595, "beta": 108.04}, "sites": [["K", "2a", 0.223, 0, 0.4332], ["Eu", "2a", 0.2694, 0.0243, 0.947], ["Si", "2a", 0.2841, 0.4874, 0.1857], ["S", "2a", 0.0925, 0.4476, 0.9362], ["S", "2a", 0.0903, 0.4851, 0.3418], ["S", "2a", 0.4774, 0.7499, 0.766], ["S", "2a", 0.4826, 0.7551, 0.2195]], "relaxed_in": "rev-vdW-DF2", "starting_structure": "a measured one from the Crystallography Open Database", "before_relaxation": {"space_group": "P2_1", "cell": {"a": 6.426, "b": 6.582, "c": 8.566, "beta": 107.83}, "sites": [["K", "2a", 0.2251, 0, 0.434], ["Eu", "2a", 0.2701, 0.02, 0.9493], ["Si", "2a", 0.2835, 0.4871, 0.18], ["S", "2a", 0.0858, 0.441, 0.9343], ["S", "2a", 0.0884, 0.4863, 0.3355], ["S", "2a", 0.4795, 0.751, 0.7733], ["S", "2a", 0.4811, 0.7504, 0.2095]]}}, "values": {"volume_Å3_per_atom": 24.83, "density_g_per_cm3": 3.32, "formation_energy_eV_per_atom": -1.361, "band_gap_eV": 0.0, "magnetic_order": "ferromagnetic", "net_spin_moment_μB_per_formula_unit": 6.0, "largest_atomic_spin_moment_μB": 6.38}, "measured": ["Measured at 170 K: a = 6.426 Å, b = 6.582 Å, c = 8.566 Å and β = 107.83° (Evenson and Dorhout, Inorganic Chemistry, 2001; COD 4319634). The relaxed volume is 0.8% larger. In the measured cell, the relaxed fractional coordinates put every atom within 0.09 Å of its measured place."], "notes_on_the_results": {"notes": ["Relaxed KEuSiS₄: space group P2_1, 14 atoms in the primitive cell, 24.83 Å³ per atom, 3.32 g/cm³", "Neighbours: K has 8 S at 3.22 to 3.50 Å. Eu has 7 S at 2.85 to 2.98 Å [2 more S at 3.93 to 4.00 Å]. Si has 4 S (1 at 2.11 and 3 at 2.14 Å) [SiS₄ tetrahedron, angles 101 to 114°]. S1 has 1 Si at 2.14 Å, 2 Eu at 2.88 and 2.98 Å and 1 K at 3.22 Å. S2 has 1 Si at 2.11 Å, 1 Eu at 2.85 Å and 3 K (1 at 3.22, 1 at 3.31 and 1 at 3.50 Å). S3 and S4 have 1 Si at 2.14 Å, 2 Eu at 2.89 to 2.96 Å and 2 K at 3.26 to 3.44 Å. The shortest Eu–Si distance is 3.44 Å and K–Si 3.81 Å.", "Formation energy: −1.361 eV per atom, from bcc K (space group Im-3m), bcc Eu (space group Im-3m, antiferromagnetic in rev-vdW-DF2), Si (space group Fd-3m) and orthorhombic S₈ (space group Fddd).", "A moment of about 6 μB marks Eu as trivalent, or nearly so. The real trivalent ion has no moment in its ground state, since its orbital moment, which is left out here, cancels its spin. Functionals also tend to put its one empty majority-spin 4f level too low, which can make a gap far too narrow.", "Magnetism: undecided, since the lowest states are too close to rank with confidence. One has opposed spins and no net moment, and the results here are for another, which is ferromagnetic, with a net moment of 6.00 μB per formula unit (μ₀M = 0.402 T). The moments within atomic spheres, whose radii are about 0.4 of each atom's shortest bond and so grow with it, are Eu 6.38, S1 −0.06, S2 −0.05, S3 −0.09, S4 −0.09 μB.", "This is the lowest state found from 11 collinear starts. On the structure relaxed from parallel spins, rougher runs with fewer k-points give the states these energies in meV per Eu, by the share of Eu–Eu pairs that are opposed: parallel, 0; none at 4.34 Å, none at 5.08 Å and all at 8.08 Å, +3.1; 1/4 at 4.34 Å, 1/4 at 5.08 Å and 1/4 at 8.08 Å, +13.9; none at 4.34 Å, all at 5.08 Å and none at 8.08 Å, +17.8; all at 4.34 Å, none at 5.08 Å and all at 8.08 Å, +26. With the full k-points, and relaxed only where that promised a gain, the best other state lies 3.2 meV per Eu higher. The list leaves out further states, from +20 up.", "Band gap (rev-vdW-DF2): none, as the valence and conduction bands overlap, by at least 0.21 eV. The density of states at the Fermi level, averaged over about 0.1 eV, is 0.89 per eV per atom. Its spin polarisation is 97%, in favour of the majority spin. It is a half-metal: the minority spin has a gap of 3.21 eV, with the Fermi level 0.06 eV above the gap's lower edge. But rev-vdW-DF2 puts europium's filled 4f states too high, which often closes a gap, and makes what is said of the two spins unreliable. The electrons here nearly fill whole bands, so the real crystal may well be a semiconductor."], "on_the_method": {"caveats": ["A moment of about 6 μB marks Eu as trivalent, or nearly so. The real trivalent ion has no moment in its ground state, since its orbital moment, which is left out here, cancels its spin. Functionals also tend to put its one empty majority-spin 4f level too low, which can make a gap far too narrow.", "The density of states at the Fermi level, averaged over about 0.1 eV, is 0.89 per eV per atom. Its spin polarisation is 97%, in favour of the majority spin. It is a half-metal: the minority spin has a gap of 3.21 eV, with the Fermi level 0.06 eV above the gap's lower edge. But rev-vdW-DF2 puts europium's filled 4f states too high, which often closes a gap, and makes what is said of the two spins unreliable."]}}, "run_times": {"this_calculation": ["VASP, rev-vdW-DF2 single point, 9 runs (14 atoms, spin-polarised): from 2.2 min (18 k-points, light settings) to 7.8 min (150 k-points) on 16 vCPUs, summing to 41 min.", "VASP, rev-vdW-DF2 single point, 10 runs (spin-polarised): from 3.5 min (28 atoms, 36 k-points, light settings) to 73 min (56 atoms, 24 k-points, light settings) on 32 vCPUs, summing to 2.3 h.", "The learned potential PET-OMat, finite-difference Hessian to precondition DFT's relaxation, 2 runs: 9 s (14 atoms) and 23 s (56 atoms) on 4 vCPUs.", "VASP, rev-vdW-DF2 relaxation (14 atoms, 60 k-points, spin-polarised, 4 steps): 22 min on 16 vCPUs (AMD EPYC).", "VASP, rev-vdW-DF2 relaxation, unfinished (56 atoms, 18 k-points, spin-polarised): 5.0 h on 32 vCPUs (AMD EPYC).", "VASP, rev-vdW-DF2 single point, unfinished (56 atoms, 48 k-points, spin-polarised): 10 h on 32 vCPUs (AMD EPYC).", "VASP, rev-vdW-DF2 single point with band energies (14 atoms, 192 k-points, bands at 183 k-points, spin-polarised): 31 min on 16 vCPUs (AMD EPYC).", "Together these used 579 vCPU-hours."]}}